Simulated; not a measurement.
{"title": "Be in place of Ga, by its depth in GaN(11-20)", "sort": "surface segregation", "process": "epitaxy on GaN from the vapour, or its doping, pretreatment or contamination", "equation": "Be (deep) + Ga (shallow) → Be (shallow) + Ga (deep)", "surface": "GaN(11-20): the unreconstructed a-plane. It is clean.", "series": [{"series": "surface segregation, as the dopant changes (its sublattice: cation sites; crystal: GaN; face: (11-20); cover: none)", "what_changes": "the dopant", "here": "Be"}, {"series": "surface segregation, as the face changes (dopant: Be; its sublattice: cation sites; crystal: GaN; cover: none)", "what_changes": "the face", "here": "(11-20)"}, {"series": "surface segregation, as the crystal changes (dopant: Be; its sublattice: cation sites; face: (11-20); cover: none)", "what_changes": "the crystal", "here": "GaN"}], "method": {"slab": "The slab has 8 atomic layers, and was built at the bulk's r²SCAN+rVV10 lattice constants. Its lowest layer is held, as is the underside's ending of H. The top's reconstruction and cover were chosen, and weren't tested against others. The dopant was relaxed from the lattice's sites. No other form, such as an interstitial, was searched for. For this record DFT relaxed all but the 32 held atoms of the slab's 144 (BeGa₆₃N₆₄H₁₆), in a periodic cell of 11.01 by 10.35 Å at 90° (1.14 nm²) that is 25 Å high.", "dft": "Plane-wave PAW DFT in our DFT code, with a cutoff of 510 eV (around which the plane waves fade out), a 2×2 mesh of k-points shifted from Γ by 0.5 and 0.5 of a step, Gaussian smearing of 0.02 eV and a dipole correction. Structures were converged on r²SCAN+rVV10's own forces, to 0.03 eV/Å unless a doubt says otherwise, by our optimiser, in which a learned potential only chooses the next point. Each energy is then a single point with a search for lower electronic states, magnetic ones included. The values in HSE06-D3(BJ), rev-vdW-DF2 and RPBE are such single points on r²SCAN+rVV10's structures, and not those methods' own minima or saddles. RPBE has no dispersion term, so can put a state that dispersion binds, as it does a large adsorbed molecule, far too high.", "search": "Each slab was relaxed by DFT from the built lattice, with no search for rebuilt forms, so a lower form may exist.", "warnings": "The optimiser's points go through the program's interface for dynamics, which can warn of a trajectory's energy whenever the search jumps to an unrelated structure. A real change of electronic state at a given structure shows against its single point, and is then listed as a doubt."}, "known_errors": ["This sort of step missed our check against measurements. Against 6 measured segregation enthalpies on Si(001) and Ge(001), r²SCAN+rVV10 was off by 0.29 eV on average (53% of their mean size), and too low in 4. On the same structures the error was 0.30 eV (53%) in HSE06-D3(BJ), 0.26 eV (47%) in rev-vdW-DF2, 0.28 eV (51%) in RPBE. Of 9 differences over 0.3 eV between those cases, r²SCAN+rVV10 had the right sign in 8, and was off by 0.39 eV (72%) on average. The references are all one laboratory's, from growth that may not have reached equilibrium, and no compound was checked.", "On our structures, mostly of non-metals, VASP's single points repeated 133 of r²SCAN+rVV10's barriers to 0.008 eV on average (1% of their mean size), and 159 reaction energies to 0.012 eV (1%). A finer k-mesh moved such values by under 0.01 eV on average (under 1%), and by 0.17 eV at most.", "Segregation energies can depend more on the k-mesh than that average, where the dopant gives a carrier. A dopant can also give its carrier to the surface's own states, and its energy then needn't have levelled off by the deep reference's layer.", "Energies are electronic ones, extrapolated to no smearing, with no zero-point, thermal or entropy terms and no spin–orbit coupling. They hold for this slab and coverage, and the slab's size wasn't varied for this case."], "doubts": ["Some of these results are doubtful; see the notes after them."], "values": [{"quantity": "segregation energy to the top atomic layer", "definition": "The neutral slab's energy with the Be atom there, less that with it in the fifth atomic layer, so it's negative where the shallower site is favoured. There is one Be atom to 114 Å² of the face, so neither state is the dilute bulk's. A state whose carrier was spread out was also relaxed from the structure and moments of one in which it's trapped.", "eV": {"r²SCAN+rVV10": -1.11, "HSE06-D3(BJ)": -1.64, "rev-vdW-DF2": -0.73, "RPBE": -0.67}, "agreement": "The slab's 3 methods with dispersion agree on the sign, and span 0.91 eV, or 82% of r²SCAN+rVV10's value. RPBE, without dispersion, has the same sign as r²SCAN+rVV10."}, {"quantity": "segregation energy to the second atomic layer", "definition": "As for the value before, at this site.", "eV": {"r²SCAN+rVV10": -0.41, "HSE06-D3(BJ)": -0.89, "rev-vdW-DF2": -0.18, "RPBE": -0.15}, "agreement": "The slab's 3 methods with dispersion agree on the sign, and span 0.71 eV, or 173% of r²SCAN+rVV10's value. RPBE, without dispersion, has the same sign as r²SCAN+rVV10."}, {"quantity": "segregation energy to the third atomic layer", "definition": "As for the value before, at this site.", "eV": {"r²SCAN+rVV10": -0.08, "HSE06-D3(BJ)": -0.15, "rev-vdW-DF2": -0.05, "RPBE": -0.04}, "agreement": "The slab's 3 methods with dispersion agree on the sign, and span 0.10 eV. RPBE, without dispersion, has the same sign as r²SCAN+rVV10."}, {"quantity": "segregation energy to the fourth atomic layer", "definition": "As for the value before, at this site.", "eV": {"r²SCAN+rVV10": -0.03, "HSE06-D3(BJ)": -0.05, "rev-vdW-DF2": -0.03, "RPBE": -0.02}, "agreement": "The slab's 3 methods with dispersion agree on the sign, and span 0.02 eV."}], "notes": ["HSE06-D3(BJ)'s values are less sure, since the program warned of the state “Be in the fourth atomic layer” and the state “Be in the fifth atomic layer” (gap may close)."], "states": {"about": "All of these are r²SCAN+rVV10's, unless a key names another method. An atom's number is its place in the cell, and a bonded neighbour is any atom within about 1.3 times the sum of the covalent radii, which at a saddle can be a mere contact. Atoms' moments are Hirshfeld's. A slab's gap and edges are those of the whole thin slab at its k-points, surface states and underside included, so they aren't the material's own. Those points omit Γ, so they can overstate even the slab's gap, and serve only to compare states. The dipole is the whole cell's, and is positive where its positive end is on top.", "each": [{"state": "Be in the top atomic layer", "formula": "BeGa₆₃N₆₄H₁₆", "forms_relaxed_by_dft": 1, "bonded_neighbours_Å": {"Be10": "N7 1.61, N24 1.68, N12 1.69"}, "bader_charges_e": {"Be10": 1.73}, "moments_muB": {"cell": 1.0, "N12": 0.72}, "gap_eV": {"r²SCAN+rVV10": 0.6, "HSE06-D3(BJ)": 1.5}, "band_edges_from_the_vacuum_eV": {"r²SCAN+rVV10": {"highest_filled": -5.9, "lowest_empty": -5.3}, "HSE06-D3(BJ)": {"highest_filled": -6.3, "lowest_empty": -4.8}}, "dipole_e_Å": 0.08, "positions_Å": "N7 4.76 4.62 18.31; Be10 6.23 5.22 18.02; N12 6.32 6.90 18.15; N24 7.29 4.58 16.88"}, {"state": "Be in the second atomic layer", "formula": "BeGa₆₃N₆₄H₁₆", "forms_relaxed_by_dft": 1, "bonded_neighbours_Å": {"Be22": "N20 1.75, N4 1.76, N24 1.78, N36 1.85"}, "bader_charges_e": {"Be22": 1.73}, "moments_muB": {"cell": 1.0, "N4": 0.68, "N36": 0.11}, "gap_eV": {"r²SCAN+rVV10": 0.68, "HSE06-D3(BJ)": 1.54}, "band_edges_from_the_vacuum_eV": {"r²SCAN+rVV10": {"highest_filled": -5.97, "lowest_empty": -5.29}, "HSE06-D3(BJ)": {"highest_filled": -6.35, "lowest_empty": -4.81}}, "dipole_e_Å": 0.17, "positions_Å": "N4 6.45 1.96 18.05; N20 9.05 2.01 16.79; Be22 7.42 2.65 16.75; N24 7.35 4.44 16.80; N36 6.46 2.00 15.32"}, {"state": "Be in the third atomic layer", "formula": "BeGa₆₃N₆₄H₁₆", "forms_relaxed_by_dft": 2, "bonded_neighbours_Å": {"Be42": "N56 1.80, N39 1.82, N44 1.83, N24 1.85"}, "bader_charges_e": {"Be42": 1.73}, "moments_muB": {"cell": 1.0}, "gap_eV": {"r²SCAN+rVV10": 0.08, "HSE06-D3(BJ)": 0.24}, "band_edges_from_the_vacuum_eV": {"HSE06-D3(BJ)": {"highest_filled": -6.46, "lowest_empty": -6.22}}, "dipole_e_Å": 0.07, "positions_Å": "N24 7.30 4.57 16.68; N39 4.70 4.60 15.22; Be42 6.41 5.19 15.18; N44 6.43 7.02 15.21; N56 7.28 4.59 13.72"}, {"state": "Be in the fourth atomic layer", "formula": "BeGa₆₃N₆₄H₁₆", "forms_relaxed_by_dft": 2, "bonded_neighbours_Å": {"Be54": "N36 1.81, N52 1.82, N56 1.82, N68 1.82"}, "bader_charges_e": {"Be54": 1.73}, "moments_muB": {"cell": 0.94}, "gap_eV": {"r²SCAN+rVV10": 0.05, "HSE06-D3(BJ)": 0.16}, "band_edges_from_the_vacuum_eV": {"HSE06-D3(BJ)": {"highest_filled": -6.46, "lowest_empty": -6.3}}, "dipole_e_Å": 0.1, "positions_Å": "N36 6.48 2.01 15.10; N52 9.05 2.01 13.62; Be54 7.34 2.61 13.63; N56 7.34 4.43 13.62; N68 6.48 2.01 12.14"}, {"state": "Be in the fifth atomic layer", "formula": "BeGa₆₃N₆₄H₁₆", "forms_relaxed_by_dft": 2, "bonded_neighbours_Å": {"Be74": "N56 1.82, N76 1.82, N88 1.83, N71 1.83"}, "bader_charges_e": {"Be74": 1.73}, "moments_muB": {"cell": 0.88}, "gap_eV": {"r²SCAN+rVV10": 0.04, "HSE06-D3(BJ)": 0.11}, "band_edges_from_the_vacuum_eV": {"HSE06-D3(BJ)": {"highest_filled": -6.51, "lowest_empty": -6.4}}, "dipole_e_Å": 0.13, "positions_Å": "N56 7.29 4.59 13.51; N71 4.70 4.59 12.04; Be74 6.43 5.20 12.03; N76 6.43 7.02 12.04; N88 7.28 4.60 10.53"}]}, "notes_on_the_results": {"doubts": ["In the deep reference the dopant's carrier is spread out, while with the dopant in some shallower sites it's trapped on one other atom. Those values include that trapping, which a hybrid tends to favour."]}, "run_times": ["r²SCAN+rVV10 relaxation in our DFT code, with the learned potential PET-MAD choosing the steps, 8 runs (144 atoms): 495 to 2,958 s each on 16 vCPUs (AMD EPYC, Intel Xeon).", "r²SCAN+rVV10 single point in our DFT code, with a search for lower electronic states, 8 runs (144 atoms): 234 to 663 s each on 16 vCPUs (AMD EPYC, AMD EPYC 9755, Intel Xeon).", "rev-vdW-DF2 single point in our DFT code, with a search for lower electronic states, 5 runs (144 atoms): 203 to 412 s each on 16 vCPUs (AMD EPYC, AMD EPYC 9755, Intel Xeon).", "RPBE single point in our DFT code, with a search for lower electronic states, 5 runs (144 atoms): 288 to 640 s each on 16 vCPUs (Intel Xeon).", "HSE06-D3(BJ) single point in our DFT code, with a search for lower electronic states, 4 runs (144 atoms): 29 to 93 s each on one H100.", "HSE06-D3(BJ) single point in our DFT code, with a search for lower electronic states (144 atoms): 4,298 s on 32 vCPUs (Intel Xeon)."]}